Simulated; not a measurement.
{"formula": "Sr2NF", "space_group": "Fd-3m", "property": "Seebeck coefficient against doping and temperature", "of": {"carriers": "holes"}, "method": {"name": "Boltzmann equation at a constant relaxation time, on HSE06's bands with spin–orbit coupling, as our own script fitted them to its levels and r²SCAN's", "program": "The DFT code and BoltzTraP2 26.3.1"}, "notes": ["BoltzTraP2 interpolated the bands from 34 k-points that symmetry leaves distinct, and misses further points near the edges by about 2 meV.", "Each mass is that of one parabolic band with as many holes and the same conductivity or Seebeck coefficient.", "While one sign of carrier conducts, the coefficient depends on how the relaxation time changes with energy, and not on its length. The second set of values has scattering in proportion to the density of states, which in doped crystals missed measurements by more, nearly always falling short, and sometimes had the wrong sign.", "Doping only moves the Fermi level in the static crystal's bands, which is crude at 10²¹ per cm³. Phonon drag and polarons are left out, and whether the crystal can be so doped or so heated isn't calculated.", "The remaining notes are on the crystal's structure and ground state.", "The gap in r²SCAN is typically 20 to 30% too narrow, by our tests."], "caution": "Some of these results are doubtful; see the notes after them.", "structure": {"origin_choice": 2, "cell": {"a": 10.644}, "sites": [["Sr", "32e", 0.2411, 0.2411, 0.2411], ["N", "16c", 0, 0, 0], ["F", "16d", 0.5, 0.5, 0.5]], "relaxed_in": "r²SCAN", "starting_structure": "a calculated one from the Open Quantum Materials Database"}, "values": {"net_doping_per_cm3": [1e+18, 1e+19, 1e+20, 1e+21], "seebeck_coefficient_microvolt_per_K": {"300 K": [788, 590, 392, 195], "600 K": [878, 680, 482, 287], "900 K": [935, 737, 539, 343]}, "seebeck_coefficient_with_scattering_by_density_of_states_microvolt_per_K": {"300 K": [761, 563, 365, 170], "600 K": [881, 683, 485, 293], "900 K": [958, 760, 562, 367]}, "conductivity_over_relaxation_time_1e18_per_ohm_m_s": {"300 K": [0.0029, 0.029, 0.28, 2.5], "600 K": [0.0016, 0.016, 0.16, 1.5], "900 K": [0.0013, 0.013, 0.13, 1.3]}, "fermi_level_below_the_valence_band_top_eV": {"300 K": [-0.19, -0.13, -0.07, -0.01], "600 K": [-0.44, -0.32, -0.2, -0.08], "900 K": [-0.7, -0.52, -0.34, -0.16]}, "conductivity_mass_in_electron_masses": {"300 K": [9.8, 9.8, 9.9, 11], "600 K": [17, 17, 17, 18], "900 K": [21, 21, 21, 22]}, "seebeck_mass_in_electron_masses": {"300 K": [9.8, 9.8, 9.8, 9.2], "600 K": [9.9, 9.9, 9.9, 9.9], "900 K": [10, 10, 10, 10]}, "highest_power_factor_over_relaxation_time_1e10_W_per_m_K2_s": {"300 K": 9.7, "600 K": 13, "900 K": 15}, "doping_at_that_power_factor_per_cm3": {"300 K": 1e+21, "600 K": 1e+21, "900 K": 1e+21}, "seebeck_coefficient_at_that_power_factor_microvolt_per_K": {"300 K": 195, "600 K": 287, "900 K": 343}, "gap_of_these_bands_eV": 2.45}, "ground_state": {"method": "r²SCAN", "program": "dft", "energy_above_hull_meV_per_atom": 0, "magnetic_order": "none"}, "notes_on_the_results": {"notes": ["The holes are so heavy that they may hop rather than move in bands, which the calculation assumes.", "The bands are r²SCAN's, corrected by a fit to HSE06's own levels at 33 k-points. Near the edges the fit misses a point that is left out of it by about 2 meV, on average.", "The bands have a gap of 2.45 eV, against a gap of 1.74 eV in r²SCAN with spin–orbit coupling.", "Within 0.3 eV of their top, the valence bands have maxima at Γ (one valley, shared by 2 bands), at Γ (one valley, 0.04 eV lower), at Γ (one valley, shared by 3 bands, 0.10 eV lower) and at Γ (one valley, shared by 2 bands, 0.18 eV lower).", "The highest power factor is sought among the dopings of 10¹⁷ to 10²¹ per cm³ that give the coefficient the carriers' own sign, and leave the Fermi level within 0.5 eV of the gap. At 300, 600 and 900 K it is still rising at one of those limits."], "on_the_method": {"known_error": "In our only tests with gaps over 1 eV in r²SCAN, on three oxides and TiCoSb, whose gaps reach 2.2 eV, it fell short of all 14 measured coefficients, typically by a third."}}, "run_times": {"this_property": ["r²SCAN+SOC single point with band energies, 3 runs (16 atoms, 3×3×3 k-mesh): from 8 s (bands at 10 k-points) to 19 s (bands at 42 k-points) on 16 vCPUs (AMD EPYC), summing to 36 s.", "r²SCAN+SOC single point with band energies (16 atoms, 3×3×3 k-mesh, bands at 3 k-points): 18 s on 4 vCPUs (AMD EPYC).", "Gaussian-process model of a hybrid's correction to the bands, 3 runs: 1 s each on 4 vCPUs (Intel Xeon), summing to 3 s.", "HSE06+SOC single point with band energies, 2 runs (16 atoms, 16 k-points, light settings): 2.4 min (bands at 12 k-points) and 2.8 min (bands at 18 k-points) on 16 vCPUs (AMD EPYC).", "BoltzTraP2, band interpolation and Boltzmann transport (16 atoms, 16 bands, 34 irreducible k-points): 4 s on 4 vCPUs (Intel Xeon).", "BoltzTraP2, band interpolation and search for valleys (16 atoms, 16 bands, 34 irreducible k-points): 2 s on 4 vCPUs (Intel Xeon).", "Together these used 94 vCPU-minutes."]}}